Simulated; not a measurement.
{"formula": "Ca4InSnP2", "space_group": "Amm2", "property": "relaxed structure and formation energy", "method": {"name": "r²SCAN+rVV10", "program": "dft"}, "notes": ["A learned potential took the relaxation's first steps, and DFT finished it. No distortion of lower symmetry was looked for, except any that an order of spins or orbitals brings, so the crystal may be unstable against one.", "The values with spin–orbit coupling rest on a further run, with no atom moved. All the others leave it out.", "The hull is built from a list of measured and predicted phases of these elements, in the same method. Most of those were relaxed by a learned potential and then loosely by DFT, which in a few left the potential's cell as it was.", "The states at the Fermi level are averaged over about 0.1 eV.", "A label such as Ca1 counts that element's sites, in the structure's order.", "Our list of phases has no other structure of this formula, so none was compared."], "values": {"formation_energy_eV_per_atom": -0.926, "energy_above_hull_meV_per_atom": 142, "cohesive_energy_eV_per_atom": 3.68, "band_gap_eV": 0.0, "states_at_fermi_level_per_eV_per_atom": 0.26, "unenhanced_sommerfeld_coefficient_mJ_per_K2_per_mol_of_atoms": 0.62, "density_g_per_cm3": 3.35, "volume_Å3_per_atom": 28.2, "magnetic_order": "none", "formation_energy_with_spin_orbit_eV_per_atom": -0.927, "band_gap_with_spin_orbit_eV": 0.0, "states_at_fermi_level_with_spin_orbit_per_eV_per_atom": 0.27, "dimensions_of_bonding": 3, "is_polar": true, "nearest_neighbours_Å": {"Ca–P": 2.77, "In–Sn": 3.22}, "neighbours": {"Ca1": "4 P (2 at 2.78 and 2 at 2.84 Å) and 1 In at 3.55 Å [CaP₄, with angles of 91, 98 and 156°]", "Ca2": "2 P at 2.78 Å (93° apart), 2 In at 3.49 Å and 4 Sn at 3.57 Å", "Ca3": "2 P at 2.77 Å (93° apart), 2 Sn at 3.44 Å and 4 In at 3.55 Å", "Ca4": "4 P (2 at 2.77 and 2 at 2.87 Å) and 1 Sn at 3.57 Å [CaP₄, with angles of 89, 98 and 158°]", "In": "2 Sn at 3.22 Å and 7 Ca (2 at 3.49 and 5 at 3.55 Å)", "Sn": "2 In at 3.22 Å and 7 Ca (2 at 3.44 and 5 at 3.57 Å)", "P1 and P2": "6 Ca at 2.77 to 2.87 Å [PCa₆ octahedron, angles 82 to 98°]"}, "shortest_distances_of_other_pairs_Å": {"Ca–Ca": 3.69}, "lowest_mixture_of_other_formulas": [{"formula": "Ca4P3", "space_group": "Pbam", "share_of_atoms": 0.292, "formation_energy_eV_per_atom": -1.353, "structure_is_by_analogy": true}, {"formula": "Ca11InP9", "space_group": "Iba2", "share_of_atoms": 0.292, "formation_energy_eV_per_atom": -1.307, "structure_is_by_analogy": true}, {"formula": "CaSn", "space_group": "Cmcm", "share_of_atoms": 0.25, "formation_energy_eV_per_atom": -0.772, "structure_is_from": "the Materials Project"}, {"formula": "CaIn2", "space_group": "P6_3/mmc", "share_of_atoms": 0.167, "formation_energy_eV_per_atom": -0.596, "structure_is_from": "the Materials Project"}], "energy_above_that_mixture_meV_per_atom": 142}, "structure": {"cell": {"a": 5.434, "b": 4.033, "c": 20.591}, "sites": [["Ca", "2a", 0, 0, 0], ["Ca", "2a", 0, 0, 0.1896], ["Ca", "2b", 0.5, 0, 0.3799], ["Ca", "2b", 0.5, 0, 0.5711], ["In", "2a", 0, 0, 0.8278], ["Sn", "2b", 0.5, 0, 0.7443], ["P", "2a", 0, 0, 0.597], ["P", "2b", 0.5, 0, 0.9722]], "relaxed_in": "r²SCAN+rVV10", "before_relaxation": {"source": "a calculated one from the Open Quantum Materials Database", "space_group": "Amm2", "cell": {"a": 5.476, "b": 4.064, "c": 20.733}, "sites": [["Ca", "2a", 0, 0, 0], ["Ca", "2a", 0, 0, 0.1884], ["Ca", "2b", 0.5, 0, 0.381], ["Ca", "2b", 0.5, 0, 0.5708], ["In", "2a", 0, 0, 0.8281], ["Sn", "2b", 0.5, 0, 0.744], ["P", "2a", 0, 0, 0.5965], ["P", "2b", 0.5, 0, 0.9727]]}}, "notes_on_the_results": {"notes": ["Through their 4 P, Ca1 and Ca4 each share edges with 5 Ca, and corners with 10 Ca (Ca–P–Ca 89 to 179°). Through their 2 P, Ca2 and Ca3 each share an edge with 1 Ca, and corners with 8 Ca (Ca–P–Ca 93 to 179°). That count leaves out In and Sn.", "The formation energy is relative to fcc Ca, fcc In, grey Sn and black P (measured enthalpies usually start from red P or else from white P, which lies higher).", "No lower state came from starting with parallel or opposed spins."], "on_the_method": {"known_error": "On compounds with a large volume per atom in our tests, it missed measured formation enthalpies by 0.06 eV per atom and volumes by 1.7% on average. Its competing phases and elements may have used any of our builds. Put on one zero, their energies agreed within 0.13 meV per atom in nine of ten, but about one magnetic run in fifty ended in another state."}}, "run_times": {"relaxation_and_ground_state": ["The learned potential PET-MAD, first guess at the structure, which DFT may not use (8 atoms): 17 s on 4 vCPUs (AMD EPYC).", "r²SCAN+rVV10 single point, 4 runs (8 atoms): from 13 s (189 k-points, light settings) to 28 s (48 k-points, spin-polarised) on 4 vCPUs, summing to 77 s.", "r²SCAN+rVV10 single point, 7 runs: from 9 s (8 atoms, 400 k-points) to 23 s (16 atoms, 80 k-points, spin-polarised, light settings) on 16 vCPUs (AMD EPYC), summing to 1.8 min.", "r²SCAN+rVV10 relaxation, 2 runs (8 atoms): 13 s (189 k-points, 6 steps) and 17 s (400 k-points, 5 steps) on 16 vCPUs (AMD EPYC).", "r²SCAN+rVV10 single point with band energies (8 atoms, 200 k-points, bands at 186 k-points): 15 s on 16 vCPUs (AMD EPYC).", "r²SCAN+rVV10 single point with density of states (8 atoms, 100 k-points, 800-point k-mesh for the density of states): 23 s on 16 vCPUs (Intel Xeon).", "r²SCAN+rVV10+SOC single point with density of states (8 atoms, 100 k-points, 800-point k-mesh for the density of states): 44 s on 16 vCPUs (Intel Xeon).", "Together these used 64 vCPU-minutes."]}}